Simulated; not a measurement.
{"formula": "FeInF5", "space_group": "Immm", "property": "orbital make-up of the electronic states", "method": {"name": "r²SCAN+U (U = 2.5 eV on Fe), with Löwdin's projections of the states", "program": "our DFT code", "known_error": "In our tests on eleven compounds of Cr to Ni, VASP's U, which acts on other orbitals than our DFT code's, gave the d states 1 to 9 points more of the valence edge, in one made the lowest empty state another band's, and moved the d states' centre up by up to 0.4 eV and the anion's p down by up to 0.6 in the five where those were compared, while another choice of orbitals often changes a share by 10 to 60% of itself."}, "notes": ["Our DFT code projects the states on free atoms' orbitals, made orthogonal by Löwdin's method, and our own script averages over energy, so counts and shares are approximate.", "A shell's centre is the mean energy of the middle 80% of its filled states, over all its element's atoms, and its marks are the means around their 10% and 90% points. Its count includes its share of the bonds, so a formally empty shell has one too.", "What a shell has below the lowest energy that is counted, as in the 2s bands of N, O and F, is left out, so its count can be short.", "Energies are from the valence-band top, and states are counted down to −12 eV, or −17 for In 5s. A shell may have gaps between its marks, so its centre is a mean and needn't be a level. Weight in a distant band can pull a mark far out, and the centre too.", "The U lowers the filled states of the shell that it acts on and raises the empty ones, so these figures depend on its size.", "The shares of the highest filled and the lowest empty state are means over any states that are degenerate with them. Those within 0.3 eV can differ, since a flatter band nearby can outweigh that state.", "These states are calculated without spin–orbit coupling, which would split In 5p.", "The remaining notes are on the crystal's structure and ground state.", "In our tests on five chlorides and bromides, the gap in r²SCAN with a U was up to 1.5 eV too narrow. We have tested no fluoride, whose gap may be several eV too narrow.", "r²SCAN+U can choose the wrong magnetic order, or give one to a crystal that really has none."], "caution": "Some of these results are doubtful; see the notes after them.", "values": {"filled_shells": {"Fe 3d": {"electrons_per_atom": 6.1, "centre_eV": -3.1, "lower_mark_eV": -5.6, "upper_mark_eV": -0.2}, "In 5s": {"electrons_per_atom": 0.4, "centre_eV": -7.32, "lower_mark_eV": -8.0, "upper_mark_eV": -4.6}, "In 5p": {"electrons_per_atom": 0.5, "centre_eV": -5.37, "lower_mark_eV": -7.0, "upper_mark_eV": -3.6}, "F 2p": {"electrons_per_atom": 5.6, "centre_eV": -4.25, "lower_mark_eV": -6.2, "upper_mark_eV": -3.0}}, "shares_within_0.3_eV_of_the_valence_band_top_percent": {"Fe 3d": 96, "F 2p": 2, "the rest": 2}, "shares_within_0.3_eV_of_the_conduction_band_bottom_percent": {"In 5s": 43, "F 2p": 5, "In 5p": 3, "Fe 3d": 2, "the rest": 47}, "shares_of_the_highest_filled_state_percent": {"Fe 3d": 95, "F 2p": 3, "the rest": 2}, "shares_of_the_lowest_empty_state_percent": {"In 5s": 44, "F 2p": 3, "Fe 3d": 2, "the rest": 51}}, "structure": {"cell": {"a": 4.01, "b": 6.6, "c": 7.988}, "sites": [["Fe", "2a", 0, 0, 0], ["In", "2c", 0.5, 0.5, 0], ["F", "2d", 0.5, 0, 0.5], ["F", "4h", 0, 0.3127, 0.5], ["F", "4i", 0, 0, 0.2383]], "relaxed_in": "r²SCAN+U (U = 2.5 eV on Fe)", "starting_structure": "a calculated one from the Alexandria database"}, "ground_state": {"method": "r²SCAN+U", "program": "our DFT code", "energy_above_hull_meV_per_atom": 88, "magnetic_order": "antiferromagnetic"}, "notes_on_the_results": {"notes": ["The rest of the states lies in shells that aren't named, such as most elements' outer s, or in no orbital, as between the atoms. At the conduction-band bottom it is so large that the named shells are a poor description. Most metals' empty p shells aren't projected on, so their neighbours' counts and shares take in part of that weight.", "The remaining notes are on the crystal's structure and ground state.", "The electrons with a U may settle in several states, and this is the lowest that a search found in this cell."]}, "run_times": {"this_property": ["Our DFT code, r²SCAN+U single point with density of states (14 atoms, 100 k-points, 968-point k-mesh for the density of states, spin-polarised): 62 s on 16 vCPUs (AMD EPYC)."]}}